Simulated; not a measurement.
{"formula": "Ca5FeSi6O18", "space_group": "P-1", "property": "magnetic ordering temperature, exchange couplings and magnons", "method": {"name": "r²SCAN+U (U = 2.5 eV on Fe) fit to collinear orders' energies, with a classical Monte Carlo", "program": "The DFT code and UppASD 6.0.2", "known_error": "On oxides and fluorides with a U it was mostly too low, and came within a quarter of the measured ordering temperature for 7 of 9 in our first test but only 1 of 11 in a second, where it gave 0.1 to 2 times the measured one, and it was far too high for a ferromagnetic iodide."}, "notes": ["These values belong to the calculated collinear order, which may well not be the real one, and another order would have others.", "The couplings are from the energies of collinear orders, with the relaxed crystal held. 14 runs were made, in cells of up to 60 atoms. The k-meshes have 12 to 18 points.", "The remaining notes are on the crystal's structure and ground state.", "In our tests on oxides, the gap in r²SCAN with a U missed measured ones by 0.5 eV on average, and was about as often too wide as too narrow.", "r²SCAN+U can choose the wrong magnetic order, or give one to a crystal that really has none."], "caution": "The crystal's structure or ground state is in some doubt; see the notes after the results.", "structure": {"cell": {"a": 7.253, "b": 7.854, "c": 7.865, "alpha": 88.85, "beta": 62.75, "gamma": 76.49}, "sites": [["Ca", "1a", 0, 0, 0], ["Ca", "2i", 0.2051, 0.7012, 0.2545], ["Ca", "2i", 0.3087, 0.3003, 0.7491], ["Fe", "1d", 0.5, 0, 0], ["Si", "2i", 0.0335, 0.3104, 0.2267], ["Si", "2i", 0.2495, 0.1026, 0.4546], ["Si", "2i", 0.4109, 0.6936, 0.7634], ["O", "2i", 0.0222, 0.5146, 0.2114], ["O", "2i", 0.0619, 0.2365, 0.4134], ["O", "2i", 0.1319, 0.0998, 0.6846], ["O", "2i", 0.1933, 0.7268, 0.7391], ["O", "2i", 0.2143, 0.1808, 0.0368], ["O", "2i", 0.3422, 0.8112, 0.9589], ["O", "2i", 0.3622, 0.9276, 0.307], ["O", "2i", 0.4244, 0.2209, 0.4201], ["O", "2i", 0.494, 0.5125, 0.247]], "relaxed_in": "r²SCAN+U (U = 2.5 eV on Fe)", "starting_structure": "a calculated one from the Open Quantum Materials Database"}, "values": {"curie_temperature_K": null}, "ground_state": {"method": "r²SCAN+U", "program": "dft", "energy_above_hull_meV_per_atom": 1, "magnetic_order": "ferromagnetic", "kind_of_order_is_decided_in_this_method": false}, "notes_on_the_results": {"notes": ["They are fitted to E = −Σ J e·e over pairs of unit vectors, so a positive J favours parallel spins. There are 5 couplings, out to 9.4 Å, which take in those of longer bonds. Of the couplings, 3 are too small to tell from none, and taken as none. The fit misses the energies by 0.00 meV per spin, where those energies span 0.01 meV per spin. The spins are Fe 4.0 μB, by the orders' net moments.", "No coupling reaches 0.01 meV, so its spins are as good as free, and there are no values.", "The remaining notes are on the crystal's structure and ground state.", "The magnetic order is undecided, since the lowest states are too close to rank with confidence. The spins lie 7.3 Å or more apart and hardly couple, so they would be paramagnetic at all but the lowest temperatures."]}, "run_times": {"this_property": ["r²SCAN+U single point, 14 runs (60 atoms, spin-polarised): from 32 s to 1.8 min (both of those: 18 k-points) on 16 vCPUs (AMD EPYC), summing to 15 min."]}}